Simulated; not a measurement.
{"property": "XPS core-level shifts at a defect", "host": "monoclinic HfO₂", "formula": "HfO2", "space_group": "P2_1/c", "defect": "Lu on a site of Hf next to Y on a site of Hf", "symbol": "Lu_Hf–Y_Hf(0)", "charge": 0, "series": ["Core-level shifts of Lu in monoclinic HfO₂", "Core-level shifts of Y in monoclinic HfO₂", "Core-level shifts of the host's atoms around a guest on a site of Hf next to Y on a site of Hf in monoclinic HfO₂"], "method": "Every value is calculated by DFT, and not measured, in the plane-wave PAW program VASP 6.6.1. The cell has 144 sites, on a lattice from r²SCAN in our DFT code, with one mean-value k-point, a cutoff of 410 eV, a finer grid for the density than usual and the PAW files Hf_sv_GW, Lu, O and Y_sv. The start is the lowest state of this charge in an earlier search of many sites, shapes and spins, in r²SCAN and HSE06. Its relaxation is in the meta-GGA r²SCAN, as a closed shell. That state's bonds, charges and core levels are used to choose at most three atoms, within 5.5 Å of the defect. On that structure, r²SCAN, the screened hybrid HSE06 and the GGA PBEsol give each one's binding energy as the difference of two total energies (ΔSCF), without and with a whole core hole. Its electron leaves the cell, the valence electrons relax, and the atoms and the other core electrons are held. The hole has no spin, and there is no spin–orbit coupling. Such an energy holds a constant of the PAW file, so only its shift is given, from a reference in the same supercell. Our own code aligns each cell with the perfect one by its far atoms' core levels, and takes out the potential of a charged defect's images, as Kumagai and Oba's point charges (Phys. Rev. B 89, 195205) in the crystal's calculated static permittivity. Bader charges are from critic2, with the smooth valence density summed in the whole density's basins, so they can differ from all-electron ones. The warm-ups start from neutral atoms' density, which in a charged cell draws a harmless warning from VASP's mixer (BRMIX).", "definitions": "A positive shift is to a higher binding energy. It's that between two peaks of one sample, with one Fermi level, in the limit of few defects. A defect that moves the Fermi level also moves all the peaks together, which isn't counted. A charged defect's own potential is counted, with no screening by free carriers or by a nearby defect of the other sign. The initial-state part is from the Kohn–Sham core level in the ground state, and the screening part is the rest, which is negative where the electrons screen the hole better than at the reference. The final state is the one that an SCF with a closed shell reached, and there are no satellites, widths or intensities. Few atoms lie beside a dilute defect, so a shift doesn't show that its peak could be seen. A small v is a vacancy.", "lab_check": "This method missed its lab check, whose mark was a mean miss of 25%. On 36 shifts of a host's atom with one or two known bonds changed, r²SCAN's mean miss was 0.63 eV, or 56% of the measured shifts' mean size (59% in HSE06 and 52% in PBEsol). Of the 34 that were measured at 0.3 eV or more, it gave 33 the right sign and 1 almost no shift, but it gave the smaller shift of Si–H in silicon the wrong sign. All are lines of O, C, Si, Ge or As, so no metal's line was checked, and none was measured at a lone defect in a bulk crystal. They are of the same bond at a surface, at an interface or in a film, where its strain, screening and charge differ. Our shift was too large in 13 of the 14 where our defect was charged (mostly O–H), and too small in 15 of the 22 where it was neutral. On 6 shifts between two forms of a guest, mostly in heavily doped or implanted samples, r²SCAN's mean miss was 2.55 eV (89%), with every sign right. Most of that miss is from two shifts in SiO₂ between forms of opposite charge, which it made about 2.5 times too large.", "known_error": "In our tests in r²SCAN, a cell about twice as large moved 35 shifts at 16 charged defects by a mean 0.02 eV (1.5% of their mean size) and at most 0.08, and 12 shifts at 6 neutral ones by a mean 0.04 eV (6%) and at most 0.15, at a deep defect in silicon. A cutoff of 600 eV with harder PAW files for the light elements moved 20 shifts by a mean 0.01 eV (0.7%). Like atoms' core levels in the perfect cells differ by up to 0.04 eV, and mostly by under 0.01, so a shift of under 0.1 eV means little. Searching 61 defects again, with three times the random moves, found a lower state at 7 of their 183 stable charges (4%).", "lines": [{"line": "Lu 4d", "atom": "Lu1", "which": "the defect's own Lu", "neighbours_in_r²SCAN": "7 O at 2.13 to 2.32 Å", "Bader_charge_in_r²SCAN_e": 2.18, "against": "the line of Lu_Hf(-1) in the same crystal", "shift_eV": {"r²SCAN": 0.54, "HSE06": 0.59, "PBEsol": 0.49}, "agreement_between_methods": "The three methods agree on the sign. They span 0.10 eV, or 19% of their mean size.", "parts_in_r²SCAN_eV": {"initial_state": 0.57, "screening": -0.03}, "alignment_and_images_included_in_r²SCAN_eV": 0.15, "reference_sites_in_r²SCAN": [{"neighbours": "7 O at 2.14 to 2.33 Å", "Bader_charge_e": 2.2}]}, {"line": "Y 3d", "atom": "Y2", "which": "the defect's own Y", "neighbours_in_r²SCAN": "7 O at 2.16 to 3.02 Å", "Bader_charge_in_r²SCAN_e": 2.22, "against": "the line of Y_Hf(-1) in the same crystal", "shift_eV": {"r²SCAN": 0.53, "HSE06": 0.57, "PBEsol": 0.51}, "agreement_between_methods": "The three methods agree on the sign. They span 0.06 eV, or 11% of their mean size.", "parts_in_r²SCAN_eV": {"initial_state": 0.56, "screening": -0.03}, "alignment_and_images_included_in_r²SCAN_eV": 0.13, "reference_sites_in_r²SCAN": [{"neighbours": "7 O at 2.16 to 2.35 Å", "Bader_charge_e": 2.23}]}, {"line": "O 1s", "atom": "O9", "which": "the O whose bonds the defect changes most, or one of several such, which is on or near a site of its own, 2.2 Å from the nearest part of the defect", "neighbours_in_r²SCAN": "1 O at 1.50 Å, 1 Hf at 2.20 Å, 1 Lu at 2.20 Å and 1 Y at 3.02 Å", "Bader_charge_in_r²SCAN_e": -0.73, "against": "the line of O on the same kind of site in the perfect crystal", "note": "With the hole the lowest empty level lies only 0.19 eV in r²SCAN and 0.11 eV in PBEsol above the highest filled one, at this k-point, and the far atoms feel only part of the charge that they do of a hole in the perfect crystal (68% in PBEsol). So some charge may have fallen towards that hole, or another final state may lie close by, and this shift is less sure.", "shift_eV": {"r²SCAN": 2.45, "HSE06": 2.65, "PBEsol": 2.26}, "shift_from_the_mean_line_of_all_its_sites_eV": {"r²SCAN": 2.21, "HSE06": 2.39, "PBEsol": 2.02}, "agreement_between_methods": "The three methods agree on the sign. They span 0.39 eV, or 16% of their mean size.", "parts_in_r²SCAN_eV": {"initial_state": 2.44, "screening": 0.01}, "alignment_and_images_included_in_r²SCAN_eV": -0.1, "reference_sites_in_r²SCAN": [{"share": 0.5, "neighbours": "4 Hf at 2.14 to 2.25 Å", "Bader_charge_e": -1.36, "shift_from_the_mean_eV": 0.24}, {"is_this_atom's": true, "share": 0.5, "neighbours": "3 Hf at 2.04 to 2.14 Å", "Bader_charge_e": -1.3, "shift_from_the_mean_eV": -0.24}]}], "structure_in_r²SCAN": {"shape": "One Lu lies on a 7-fold site of Hf, with 7 O at 2.13 to 2.32 Å. One Y lies on a 7-fold site of Hf, with 7 O at 2.16 to 3.02 Å. Those two atoms are 3.61 Å apart. Of the host's other atoms, these have drawn together: O–O from 2.79 to 1.50 Å.", "largest_force_eV_per_Å": 0.03, "triplet_above_the_closed_shell_at_this_structure_and_k_point_eV": 3.12, "nearest_and_most_shifted_atoms": {"columns": "atom, x, y and z (Å from the defect's middle), Bader charge (e), and initial-state shift (eV; Hf 4f, Lu 4d, O 1s and Y 3d) from its own site in the perfect crystal, or for one of the defect's own atoms from its reference", "rows": ["Lu1 -0.250 -1.202 1.325 +2.18 +0.57", "Y2 0.251 1.202 -1.325 +2.22 +0.56", "O3 -0.856 -2.630 -0.140 -1.36 -0.15", "O4 2.110 2.175 -0.805 -1.33 -0.11", "O5 1.671 -2.136 1.662 -1.32 -0.18", "O6 1.467 -0.490 -1.917 -1.33 -0.32", "O7 -0.433 2.684 -2.750 -1.36 -0.11", "O8 -1.287 -2.637 2.601 -1.36 +0.05", "O9 1.024 0.577 1.530 -0.73 +2.44", "O10 -1.306 -0.013 -0.246 -1.39 -0.26", "O11 -1.719 0.115 2.452 -1.37 -0.12", "O12 -0.838 2.745 -0.014 -1.36 -0.13", "O13 -0.889 0.043 -2.964 -1.36 -0.25", "O14 0.916 0.021 2.916 -0.75 +2.78", "Hf15 -2.401 -3.659 0.914 +2.65 -0.01", "Hf16 -1.954 3.743 -1.689 +2.66 -0.01", "Hf17 2.443 -1.502 3.493 +2.64 +0.19", "Hf18 -0.636 1.205 3.979 +2.66 +0.23", "O19 0.259 0.319 5.671 -1.31 +0.24"]}, "references": {"Lu_Hf(-1)": "One Lu lies on a 7-fold site of Hf, with 7 O at 2.14 to 2.33 Å.", "Y_Hf(-1)": "One Y lies on a 7-fold site of Hf, with 7 O at 2.16 to 2.35 Å."}, "primitive_cell_Å": ["5.1136 0.0000 -0.0068", "0.0000 5.1816 0.0000", "-0.8647 0.0000 5.2237"], "supercell_matrix": [[-1, 2, -1], [1, 2, 1], [2, -1, -1]], "nearest_image_Å": 12.4}, "run_times": ["r²SCAN relaxation in VASP, with core levels and a triplet's single point, 3 runs (144 atoms): 803 to 1,594 s each on 16 vCPUs (AMD EPYC, Intel Xeon).", "r²SCAN relaxation of the perfect cell in VASP, with core levels (144 atoms): 401 s on 16 vCPUs (AMD EPYC).", "r²SCAN single point in VASP, and its Bader charges in critic2, 4 runs (144 atoms): 322 to 674 s each on 16 vCPUs (AMD EPYC, Intel Xeon).", "r²SCAN single points without a core hole and with each, in VASP, from a semilocal warm-up, 4 runs (144 atoms): 464 to 1,319 s each on 16 vCPUs (AMD EPYC, Intel Xeon).", "HSE06 single point without a core hole, in VASP, from a semilocal warm-up, 4 runs (144 atoms): 1,545 to 2,199 s each on 16 vCPUs (AMD EPYC, Intel Xeon).", "HSE06 single point with a core hole, in VASP, from a semilocal warm-up, 7 runs (144 atoms): 1,078 to 2,271 s each on 16 vCPUs (AMD EPYC, Intel Xeon).", "PBEsol single points without a core hole and with each, in VASP, from a semilocal warm-up, 4 runs (144 atoms): 318 to 944 s each on 16 vCPUs (AMD EPYC, Intel Xeon).", "PBEsol single point without a core hole, in VASP, from a semilocal warm-up (144 atoms): 178 s on 16 vCPUs (AMD EPYC)."]}